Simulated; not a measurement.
{"formula": "Sr2Ag3", "space_group": "Cmcm", "property": "Bader charges", "method": {"name": "r²SCAN, with Bader's analysis of the density", "program": "our DFT code", "known_error": "In our tests on over 100 crystals, our DFT code's and VASP's mean charges of an element differed by 0.01 e in the median, and by about 0.3 e at most, in perchlorates, where our DFT code's match a calculation with all the electrons."}, "notes": ["Sites are numbered by element in the order of the structure's list, and are given only where an element's atoms differ by 0.05 e or more.", "A Bader charge is not an oxidation state: in a salt it's usually smaller, and in an alloy it also counts how the atoms share the space.", "Our own script averages the atoms' charges, and gives any maximum of the density on a bond between two like atoms of a non-metal or metalloid to those atoms.", "Electrons between the atoms, as in an electride, count as an atom's unless the density has a maximum there."], "structure": {"cell": {"a": 4.228, "b": 28.88, "c": 4.726}, "sites": [["Sr", "4c", 0, 0.0708, 0.25], ["Sr", "4c", 0, 0.797, 0.25], ["Ag", "4c", 0, 0.3822, 0.25], ["Ag", "4c", 0, 0.4765, 0.25], ["Ag", "4c", 0, 0.6711, 0.25]], "relaxed_in": "r²SCAN", "starting_structure": "a calculated one from the Alexandria database"}, "values": {"mean_charges_e": {"Sr": 1.34, "Ag": -0.9}, "charges_of_unlike_sites_e": {"Sr1": 1.41, "Sr2": 1.28, "Ag1": -0.79, "Ag2": -0.71, "Ag3": -1.19}, "mean_basin_volumes_Å3": {"Sr": 22.2, "Ag": 33.3}}, "ground_state": {"method": "r²SCAN", "program": "our DFT code", "energy_above_hull_meV_per_atom": 17, "magnetic_order": "none"}, "run_times": {"this_property": ["Our DFT code, r²SCAN single point with Bader charges (10 atoms, 432 k-points): 11 s on 16 vCPUs (AMD EPYC)."]}}